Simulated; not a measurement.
{"formula": "La2TiO5", "space_group": "Pnma", "property": "Seebeck coefficient against doping and temperature", "of": {"carriers": "electrons"}, "method": {"name": "Boltzmann equation at a constant relaxation time, on r²SCAN's bands with spin–orbit coupling", "program": "The DFT code and BoltzTraP2 26.3.1", "known_error": "In our only tests with gaps over 1 eV in r²SCAN, on three oxides and TiCoSb, whose gaps reach 2.2 eV, it fell short of all 14 measured coefficients, typically by a third. Our checks add no k-points between the lines that a note describes, so a value can occasionally be off by several times what they show, above all where many bands cross near an edge, as in a supercell."}, "notes": ["Each mass is that of one parabolic band with as many electrons and the same conductivity or Seebeck coefficient.", "While one sign of carrier conducts, the coefficient depends on how the relaxation time changes with energy, and not on its length. The second set of values has scattering in proportion to the density of states, which in doped crystals missed measurements by more, nearly always falling short, and sometimes had the wrong sign.", "Doping only moves the Fermi level in the static crystal's bands, which is crude at 10²¹ per cm³. Phonon drag and polarons are left out, and whether the crystal can be so doped or so heated isn't calculated.", "The remaining notes are on the crystal's structure and ground state.", "In a wide-gap oxide of Ti, V, Nb, Ta, Mo or W, the gap in r²SCAN is typically 0 to 15% below the measured edge of absorption, by our tests."], "caution": "Some of these results are doubtful; see the notes after them.", "structure": {"cell": {"a": 11.038, "b": 3.929, "c": 11.431}, "sites": [["La", "4c", 0.096, 0.25, 0.2157], ["La", "4c", 0.1364, 0.25, 0.5608], ["Ti", "4c", 0.1935, 0.25, 0.8722], ["O", "4c", 0.0385, 0.25, 0.8299], ["O", "4c", 0.2264, 0.25, 0.0337], ["O", "4c", 0.2618, 0.25, 0.3758], ["O", "4c", 0.2811, 0.25, 0.7298], ["O", "4c", 0.4915, 0.25, 0.102]], "relaxed_in": "r²SCAN", "starting_structure": "a measured one from the Crystallography Open Database"}, "values": {"net_doping_per_cm3": [1e+18, 1e+19, 1e+20, 1e+21], "seebeck_coefficient_microvolt_per_K": {"300 K": [-667, -469, -272, -87], "600 K": [-730, -532, -333, -139], "900 K": [-774, -576, -378, -185]}, "seebeck_coefficient_with_scattering_by_density_of_states_microvolt_per_K": {"300 K": [-638, -440, -247, -70], "600 K": [-703, -504, -306, -109], "900 K": [-738, -540, -341, -144]}, "seebeck_coefficient_by_axis_microvolt_per_K": {"a": {"300 K": [-575, -376, -177, -10], "600 K": [-692, -494, -301, -185], "900 K": [-824, -626, -433, -276]}, "b": {"300 K": [-675, -476, -280, -97], "600 K": [-743, -544, -346, -153], "900 K": [-791, -593, -395, -203]}, "c": {"300 K": [-658, -459, -262, null], "600 K": [-706, -508, -309, -107], "900 K": [-733, -535, -336, -133]}}, "conductivity_over_relaxation_time_1e18_per_ohm_m_s": {"300 K": [0.01, 0.1, 1.0, 8.9], "600 K": [0.0084, 0.084, 0.83, 7.4], "900 K": [0.0067, 0.067, 0.66, 5.9]}, "conductivity_over_relaxation_time_by_axis_1e18_per_ohm_m_s": {"a": {"300 K": [0.0003, 0.003, 0.026, 0.069], "600 K": [0.00014, 0.0013, 0.013, 0.082], "900 K": [0.00011, 0.0011, 0.011, 0.1]}, "b": {"300 K": [0.018, 0.18, 1.8, 17], "600 K": [0.016, 0.16, 1.6, 15], "900 K": [0.014, 0.14, 1.4, 13]}, "c": {"300 K": [0.012, 0.12, 1.2, 9.3], "600 K": [0.0086, 0.086, 0.85, 6.8], "900 K": [0.006, 0.059, 0.58, 4.7]}}, "fermi_level_above_the_conduction_band_bottom_eV": {"300 K": [-0.14, -0.08, -0.02, 0.08], "600 K": [-0.33, -0.21, -0.09, 0.06], "900 K": [-0.55, -0.37, -0.19, 0.01]}, "conductivity_mass_in_electron_masses": {"300 K": [2.8, 2.8, 2.8, 3.2], "600 K": [3.4, 3.4, 3.4, 3.8], "900 K": [4.2, 4.2, 4.2, 4.7]}, "seebeck_mass_in_electron_masses": {"300 K": [3.8, 3.8, 3.8, 3.0], "600 K": [3.1, 3.1, 3.1, 2.7], "900 K": [2.9, 2.9, 2.9, 2.8]}, "highest_power_factor_over_relaxation_time_1e10_W_per_m_K2_s": {"300 K": 9.6, "600 K": 15, "900 K": 20}, "doping_at_that_power_factor_per_cm3": {"300 K": 3e+20, "600 K": 6e+20, "900 K": 1e+21}, "seebeck_coefficient_at_that_power_factor_microvolt_per_K": {"300 K": -170, "600 K": -183, "900 K": -185}, "gap_of_these_bands_eV": 3.84}, "ground_state": {"method": "r²SCAN", "program": "dft", "energy_above_hull_meV_per_atom": 0, "magnetic_order": "none"}, "notes_on_the_results": {"notes": ["The bands have a gap of 3.84 eV, against a gap of 3.84 eV without spin–orbit coupling. r²SCAN puts empty f bands too low and filled ones too high, so these results would be unreliable if the narrow f bands of La lay near a band edge, which this calculation doesn't tell.", "Within 0.3 eV of their bottom, the conduction bands have minima at Γ (one valley), at the zone-boundary point k = (0.5, 0, 0) (one valley, 0.01 eV higher), at the zone-boundary point k = (0, 0, 0.5) (one valley, 0.15 eV higher) and at the zone-boundary point k = (0.5, 0, 0.5) (one valley, 0.15 eV higher). Here k is in the reciprocal axes of the conventional cell. Valleys with a barrier of under 15 meV between them count as one. Where two bands cross, the interpolation can make the crossing look like a valley.", "The sums count the calculated bands' states within 1.2 eV of the band edges, with BoltzTraP2's limit on the Fermi function's argument (fd._FD_XMAX) set to 60. For the second set, our script finds the mean squared velocity at each energy in bins of 0.005 meV, on up to eight randomly shifted k-meshes.", "BoltzTraP2 interpolated the bands from 210 k-points that symmetry leaves distinct, and misses further points near the edges by about 2 meV. The crystal's lattice planes lie up to 11.4 Å apart, so each k-point near a band edge was put on a line of 12 across the zone, at right angles to those planes. As a check, the sums were repeated with lines of half as many, and with a Fourier series that is smoother from one line to the next, each time with other random shifts. That changes the given tables of Seebeck coefficients and conductivities by 5% or less, with a coefficient's size taken as at least 86 μV/K and at most 500. Any that it changes by over 5%, or doesn't give, is null, as is an axis's coefficient wherever its conductivity is. So is any mass or power factor that rests on one, or itself changes by over 10%, or whose best doping isn't settled.", "The values without an axis are for grains of all orientations side by side. It can conduct under 5% as well along a as it does at best, so the coefficient there is of little use.", "The highest power factor is sought among the dopings of 10¹⁷ to 10²¹ per cm³ that give the coefficient the carriers' own sign, and leave the Fermi level within 0.5 eV of the gap. At 900 K it is still rising at one of those limits."]}, "run_times": {"this_property": ["r²SCAN+SOC single point with band energies, 3 runs (32 atoms, 20 k-points): from 67 s (bands at 24 k-points) to 8.4 min (bands at 144 k-points) on 16 vCPUs, summing to 12 min.", "BoltzTraP2, band interpolation and Boltzmann transport, 3 runs (32 atoms, 40 bands): from 42 s (108 irreducible k-points) to 50 s (210 irreducible k-points) on 4 vCPUs (Intel Xeon), summing to 2.3 min.", "BoltzTraP2, band interpolation and search for valleys (32 atoms, 40 bands, 72 irreducible k-points): 3 s on 4 vCPUs (AMD EPYC).", "Together these used 3.3 vCPU-hours."]}}